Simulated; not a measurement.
{"formula": "Sr2ThF8", "space_group": "I4/mmm", "property": "electric field gradients and quadrupole couplings", "method": {"name": "r²SCAN", "program": "dft", "known_error": "In our tests on 74 crystals, 83 quadrupole couplings of various elements lay typically 10% from the measured ones, and within 25% four times in five, though small ones can be far off."}, "notes": ["The gradients are for atoms at rest. Vzz is the tensor's principal value of largest size. A coupling is the size of eQVzz/h, for the isotope's tabulated quadrupole moment Q (Stone, IAEA, INDC(NDS)-0833, 2021).", "Spin–orbit coupling is left out, which can move the gradients at and beside Th. In our tests it moved some heavy elements' by next to nothing, and Bi's in Bi₂Se₃ by over half.", "We haven't compared a gradient at Th with measurement, so the known error doesn't cover it.", "The remaining notes are on the crystal's structure and ground state.", "The gap of a halide in r²SCAN is typically 25 to 35% too narrow, by our tests."], "caution": "Some of these results are doubtful; see the notes after them.", "values": {"sites": {"Sr": {"Vzz_1e21_V_per_m2": 1.7, "asymmetry": 0.0, "Vzz_axis": "along c", "isotope": "87Sr", "quadrupole_coupling_size_MHz": 12.6, "highest_NQR_line_MHz": 2.09}, "Th": {"Vzz_1e21_V_per_m2": -18.1, "asymmetry": 0.0, "isotope": "229Th", "quadrupole_coupling_size_MHz": 1358, "highest_NQR_line_MHz": 407}, "F": {"Vzz_1e21_V_per_m2": 2.25, "asymmetry": 0.99}}}, "structure": {"cell": {"a": 5.88, "c": 11.22}, "sites": [["Sr", "4d", 0, 0.5, 0.25], ["Th", "2a", 0, 0, 0], ["F", "16m", 0.224, 0.224, 0.1258]], "relaxed_in": "r²SCAN", "starting_structure": "a calculated one, made by putting other elements into a structure from the Materials Project or the Crystallography Open Database and relaxing it with the learned potential PET-OMat"}, "ground_state": {"method": "r²SCAN", "program": "dft", "energy_above_hull_meV_per_atom": 63, "magnetic_order": "none"}, "notes_on_the_results": {"notes": ["Where the asymmetry is near 1, Vzz's sign and axis say little."]}, "run_times": {"this_property": ["r²SCAN single point with electric field gradients (11 atoms, 200 k-points): 14 s on 4 vCPUs (Intel Xeon)."]}}